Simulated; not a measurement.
{"material": "Ni(001) on MgAl₂O₄(001) (spinel structure)", "family": "metal films on oxides and halides", "design": {"metal": "Ni(001)", "substrate": "MgAl2O4(001)"}, "interface": "Ni(001) on MgAl₂O₄(001) (spinel structure)", "metal_structure": "fcc", "model": "A clean film on a clean face, at 0 K. It is strained to a common cell with at least six of its atoms to a layer, and never to a smaller one or a multiple of that, even where the two lattices match, so it usually meets the face at many different sites. The work of adhesion is the work to part them, or twice the metal's surface energy if that is less. The contact angle follows from it by the Young–Dupré equation.", "method": "r²SCAN+rVV10 with PAW at 450 eV, in the DFT code. The learned potential PET-MAD searched for the face's reconstruction and the film's placing, and DFT relaxed the lowest that it found, with the ceramic's lower half held and the film's outer layers rigid. There is no dipole correction. Each material's crystal and surface energy, and an insulator's band edges, were calculated once beforehand, and aren't among this design's timed runs.", "check_against_measurements": {"summary": "The work of adhesion was compared with published wetting, mostly read at second hand (Harding 1970, Ogino 1973, Li 1992, Gladkikh 2015, and others). Nearly all is of liquid drops, whose works were divided by 0.78, the median ratio of the liquids' measured tensions to the calculated surface energies. On 46 pairs, changes were 0.73 J/m² off, against 0.84 for predicting none, but changes of substrate alone were no better than predicting none, and Fe, Co and Ni on silica came out about 1 J/m² too low. So the least change is supported only for a change of metal. A single contact angle, fitted to all pairs, does better, at 0.60. Pairs that reacted in the laboratory were left out, though some are allowed here, such as Ti on MgO. The angle was not scored, and the height and the barrier are unchecked. Three pairs that were found later, on Y₂O₃ and BaTiO₃, were missed by 0.4 to 0.6 J/m², and leave those figures nearly as they are. Only 16 of the listed crystals were compared, so the rest are unchecked, as are films of Sb, Bi and compounds.", "properties": {"work of adhesion": {"bar": "missed, with an error in a change of 0.73 J/m² where at most 0.45 was allowed, and 73% of signs right where 80% were needed", "least_change_taken_as_resolved": "0.8 J/m²"}}, "failed": {"a work of adhesion's change between two substrates": "an error in a change of 0.68 J/m², against a bar of 0.45 and 0.60 for predicting no change"}}, "known_limit": "The work to part is the strained film's, while the metal's surface energy is the unstrained one. The contact angle, the cap on the work of adhesion and any interface energy therefore mix the two, and may be biased where the strain changes the film's area by over 5%, as it does in this cell. The size of that bias wasn't calculated.", "warnings": ["This face is polar, so half of its outermost plane was moved to the slab's other side. A real one may be compensated otherwise.", "The pair was screened for reactions by a potential with no spin, which can miss this metal's."], "work_of_adhesion_J_per_m2": 1.16, "work_to_part_J_per_m2": 1.16, "work_to_part_before_sides_relax_J_per_m2": 1.51, "work_to_part_by_PET_MAD_J_per_m2": 0.77, "given_back_as_sides_relax_J_per_m2": {"film": 0.17, "ceramic": 0.19}, "contact_angle_degrees": 127, "metal_surface_energy_J_per_m2": 2.91, "ceramic_surface_energy_mean_of_both_faces_J_per_m2": 1.57, "first_layer_above_highest_ceramic_atom_angstrom": 2.15, "first_layer_to_nearest_ceramic_atom": {"Ni–Mg": {"least_angstrom": 2.76, "mean_angstrom": 3.32, "film_atoms": 10, "film_atoms_near_the_least": 4, "near_means_within_angstrom": 0.35}, "Ni–O": {"least_angstrom": 2.06, "mean_angstrom": 2.58, "film_atoms": 10, "film_atoms_near_the_least": 4, "near_means_within_angstrom": 0.35}, "Ni–Al": {"least_angstrom": 2.6, "mean_angstrom": 2.98, "film_atoms": 10, "film_atoms_near_the_least": 8, "near_means_within_angstrom": 0.35}}, "in_the_top_angstrom_of_a_cell_of_the_bare_face": "8 O, 3 Mg and 4 Al", "area_angstrom2": 65.1, "film_principal_strains": [0.0411, 0.0411], "angle_as_laid_between_film_shortest_in_plane_bond_and_face_shortest_repeat_degrees": 18.4, "k_mesh": [3, 3, 1], "electron_barrier_with_HSE06_edges_eV": 3.31, "ceramic_HSE06_gap_on_its_mesh_eV": 7.25, "barrier_range_over_the_middle_atoms_eV": 0.41, "barrier_definition": "The bulk's HSE06 conduction edge, lined up on the electrostatic potential at the slab's middle atoms, less the slab's r²SCAN+rVV10 Fermi level. The range is the span of those atoms' line-ups. That span is between single sites of a thin, relaxed slab, and isn't the mean's error. In 173 test designs the innermost atoms alone moved the mean by at most about 0.25 eV.", "bulk_HSE06_and_r2SCAN_edges_seconds_on_16_CPUs": 7, "structure_relaxed_by_PET_MAD": {"cell_angstrom": [[5.706, 5.706, 0.0], [-5.706, 5.706, 0.0], [0.0, 0.0, 24.458]], "elements": ["Mg", "O", "O", "O", "O", "Al", "Al", "Al", "Al", "O", "O", "O", "O", "Mg", "Mg", "O", "O", "O", "O", "Al", "Al", "Al", "Al", "O", "O", "O", "O", "Mg", "Mg", "O", "O", "O", "O", "Al", "Al", "Al", "Al", "O", "O", "O", "O", "Mg", "Mg", "O", "O", "O", "O", "Al", "Al", "Al", "Al", "O", "O", "O", "O", "Mg", "Ni", "Ni", "Ni", "Ni", "Ni", "Ni", "Ni", "Ni", "Ni", "Ni", "Ni", "Ni", "Ni", "Ni", "Ni", "Ni", "Ni", "Ni", "Ni", "Ni", "Ni", "Ni", "Ni", "Ni", "Ni", "Ni", "Ni", "Ni", "Ni", "Ni", "Ni", "Ni", "Ni", "Ni", "Ni", "Ni", "Ni", "Ni", "Ni", "Ni"], "positions_angstrom": [[-1.418, 1.421, 5.718], [-0.004, 11.315, 5.502], [0.004, 5.427, 5.536], [-0.007, 8.838, 5.535], [0.0, 2.95, 5.5], [-1.391, 9.968, 5.802], [-1.378, 4.291, 5.783], [1.39, 4.299, 5.802], [1.378, 9.973, 5.784], [2.936, 5.534, 5.738], [-2.94, 5.535, 5.719], [2.767, 3.025, 5.738], [-2.769, 3.024, 5.719], [-0.001, 7.133, 6.464], [1.419, 1.432, 5.716], [1.6, 4.295, 7.634], [-4.114, 4.265, 7.608], [4.105, 4.264, 7.634], [-1.593, 4.294, 7.608], [-2.83, 8.56, 7.757], [2.826, 8.565, 7.715], [-2.826, 5.7, 7.714], [2.828, 5.705, 7.757], [-1.541, 7.128, 7.762], [4.064, 7.136, 7.731], [-4.065, 7.128, 7.731], [1.539, 7.137, 7.762], [-0.0, 9.986, 8.686], [-0.0, 4.28, 8.686], [-2.85, 8.352, 9.638], [2.851, 8.442, 9.593], [-2.85, 5.823, 9.593], [2.85, 5.914, 9.638], [-4.288, 7.116, 9.607], [1.413, 7.154, 9.657], [-1.413, 7.11, 9.656], [-1.417, 1.444, 9.607], [-0.024, 2.698, 9.786], [0.026, 8.416, 9.818], [-0.025, 5.849, 9.818], [0.022, 0.155, 9.787], [2.876, 5.721, 11.661], [-2.853, 4.279, 10.8], [-1.294, 7.181, 11.593], [-1.287, 1.353, 11.574], [1.289, 1.501, 11.572], [1.295, 7.084, 11.597], [-0.04, 5.714, 11.702], [0.06, 11.44, 11.676], [0.041, 8.554, 11.7], [-0.056, 2.828, 11.674], [1.322, 4.322, 11.896], [1.221, 10.027, 11.889], [-1.322, 9.94, 11.896], [-1.22, 4.238, 11.888], [2.833, 2.831, 11.664], [2.863, 12.829, 14.07], [1.607, 10.456, 13.826], [0.55, 8.215, 14.164], [5.158, 11.732, 14.166], [0.554, 13.918, 14.148], [-0.551, 11.735, 14.148], [-1.586, 9.504, 13.856], [4.104, 9.496, 13.826], [-2.858, 12.815, 14.068], [1.593, 16.151, 13.855], [4.519, 13.449, 15.625], [3.382, 11.066, 15.573], [2.326, 8.879, 15.57], [1.191, 6.498, 15.624], [2.322, 14.574, 15.581], [1.191, 12.202, 15.614], [0.01, 9.978, 15.632], [-0.006, 15.673, 15.632], [-1.189, 13.449, 15.614], [-2.319, 11.078, 15.582], [2.855, 12.825, 17.225], [1.714, 10.543, 17.225], [0.572, 8.26, 17.225], [5.137, 11.684, 17.225], [0.572, 13.966, 17.225], [-0.569, 11.684, 17.225], [-1.71, 9.402, 17.225], [3.996, 9.402, 17.225], [-2.851, 12.825, 17.225], [1.714, 16.249, 17.225], [4.567, 13.396, 18.958], [3.425, 11.114, 18.958], [2.284, 8.831, 18.958], [1.143, 6.549, 18.958], [2.284, 14.537, 18.958], [1.143, 12.255, 18.958], [0.002, 9.972, 18.958], [0.002, 15.678, 18.958], [-1.14, 13.396, 18.958], [-2.281, 11.114, 18.958]]}, "structure_relaxed_by_DFT": {"cell_angstrom": [[5.706, 5.706, 0.0], [-5.706, 5.706, 0.0], [0.0, 0.0, 24.458]], "elements": ["Mg", "O", "O", "O", "O", "Al", "Al", "Al", "Al", "O", "O", "O", "O", "Mg", "Mg", "O", "O", "O", "O", "Al", "Al", "Al", "Al", "O", "O", "O", "O", "Mg", "Mg", "O", "O", "O", "O", "Al", "Al", "Al", "Al", "O", "O", "O", "O", "Mg", "Mg", "O", "O", "O", "O", "Al", "Al", "Al", "Al", "O", "O", "O", "O", "Mg", "Ni", "Ni", "Ni", "Ni", "Ni", "Ni", "Ni", "Ni", "Ni", "Ni", "Ni", "Ni", "Ni", "Ni", "Ni", "Ni", "Ni", "Ni", "Ni", "Ni", "Ni", "Ni", "Ni", "Ni", "Ni", "Ni", "Ni", "Ni", "Ni", "Ni", "Ni", "Ni", "Ni", "Ni", "Ni", "Ni", "Ni", "Ni", "Ni", "Ni"], "positions_angstrom": [[-1.418, 1.421, 5.718], [-0.004, 11.315, 5.502], [0.004, 5.427, 5.536], [-0.007, 8.838, 5.535], [0.0, 2.95, 5.5], [-1.391, 9.968, 5.802], [-1.378, 4.291, 5.783], [1.39, 4.299, 5.802], [1.378, 9.973, 5.784], [2.936, 5.534, 5.738], [-2.94, 5.535, 5.719], [2.767, 3.025, 5.738], [-2.769, 3.024, 5.719], [-0.001, 7.133, 6.464], [1.419, 1.432, 5.716], [1.6, 4.295, 7.634], [-4.114, 4.265, 7.608], [4.105, 4.264, 7.634], [-1.593, 4.294, 7.608], [-2.83, 8.56, 7.757], [2.826, 8.565, 7.715], [-2.826, 5.7, 7.714], [2.828, 5.705, 7.757], [-1.541, 7.128, 7.762], [4.064, 7.136, 7.731], [-4.065, 7.128, 7.731], [1.539, 7.137, 7.762], [0.0, 9.986, 8.686], [0.0, 4.28, 8.686], [-2.851, 8.351, 9.632], [2.85, 8.442, 9.593], [-2.851, 5.822, 9.592], [2.85, 5.913, 9.632], [-4.288, 7.114, 9.607], [1.413, 7.156, 9.657], [-1.415, 7.108, 9.657], [-1.419, 1.444, 9.608], [-0.023, 2.695, 9.772], [0.02, 8.413, 9.804], [-0.022, 5.851, 9.804], [0.022, 0.157, 9.772], [2.873, 5.719, 11.64], [-2.854, 4.28, 10.814], [-1.293, 7.18, 11.586], [-1.286, 1.347, 11.567], [1.284, 1.504, 11.567], [1.291, 7.083, 11.586], [-0.04, 5.705, 11.676], [0.049, 11.429, 11.646], [0.038, 8.558, 11.676], [-0.05, 2.834, 11.645], [1.327, 4.317, 11.888], [1.209, 10.023, 11.871], [-1.328, 9.945, 11.888], [-1.211, 4.24, 11.872], [2.832, 2.837, 11.641], [2.878, 12.847, 14.078], [1.564, 10.483, 13.85], [0.564, 8.214, 14.202], [5.151, 11.744, 14.204], [0.57, 13.92, 14.185], [-0.561, 11.746, 14.186], [-1.567, 9.46, 13.895], [4.146, 9.477, 13.849], [-2.866, 12.821, 14.078], [1.574, 16.209, 13.894], [4.518, 13.469, 15.672], [3.384, 11.073, 15.611], [2.329, 8.886, 15.614], [1.201, 6.488, 15.672], [2.328, 14.575, 15.625], [1.198, 12.195, 15.655], [0.01, 9.986, 15.684], [-0.002, 15.68, 15.682], [-1.19, 13.473, 15.655], [-2.316, 11.09, 15.628], [2.857, 12.832, 17.33], [1.716, 10.549, 17.33], [0.575, 8.267, 17.33], [5.14, 11.69, 17.33], [0.575, 13.973, 17.33], [-0.566, 11.69, 17.33], [-1.707, 9.408, 17.33], [3.999, 9.408, 17.33], [-2.849, 12.832, 17.33], [1.716, 16.255, 17.33], [4.569, 13.402, 19.063], [3.428, 11.12, 19.063], [2.287, 8.837, 19.063], [1.146, 6.555, 19.063], [2.287, 14.543, 19.063], [1.146, 12.261, 19.063], [0.004, 9.978, 19.063], [0.004, 15.685, 19.063], [-1.137, 13.402, 19.063], [-2.278, 11.12, 19.063]]}, "run_times": ["search of a film's placings with PET-MAD (96 atoms): 73 s on 16 vCPUs (AMD EPYC).", "r²SCAN+rVV10 relaxation of a slab, 5 runs (40 to 96 atoms): 47 to 1,760 s each on 16 vCPUs (AMD EPYC, Intel Xeon).", "r²SCAN+rVV10 levels of a slab (96 atoms): 376 s on 16 vCPUs (Intel Xeon)."]}